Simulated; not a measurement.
{"formula": "YScIn2Te4", "space_group": "P2/m", "property": "orbital make-up of the electronic states", "method": {"name": "r²SCAN+rVV10, with Löwdin's projections of the states", "program": "our DFT code", "known_error": "In our tests on 61 crystals, our DFT code and VASP agreed within 0.05 eV on a centre and 1 point on a share nine times in ten, but another choice of orbitals often changes a share by 10 to 60% of itself, and typically moves a centre by 0.1 eV, or by 0.3 for an early metal's d and 0.7 for a metal's p."}, "notes": ["Our DFT code projects the states on free atoms' orbitals, made orthogonal by Löwdin's method, and our own script averages over energy, so counts and shares are approximate.", "A shell's centre is the mean energy of the middle 80% of its filled states, over all its element's atoms, and its marks are the means around their 10% and 90% points. Its count includes its share of the bonds, so a formally empty shell has one too.", "Energies are from the Fermi level, and states are counted down to −17 eV. A shell may have gaps between its marks, so its centre is a mean and needn't be a level. Weight in a distant band can pull a mark far out, and the centre too.", "Densities of states are of both spins, and are converged to about 5%, except beside narrow peaks and in dips. Those at the Fermi level are averaged over about 0.1 eV, so beside a steep edge they take in its tail.", "The rest of the states lies in shells that aren't named, such as most elements' outer s, or in no orbital, as between the atoms. Most metals' empty p shells aren't projected on, so their neighbours' counts and shares take in part of that weight.", "The d shells of Y and Sc are wide enough to take in part of the neighbours' states, so their weight in the filled states and at the Fermi level can be too high.", "These states are calculated without spin–orbit coupling, which would split In 5p and Te 5p."], "caution": "The crystal's structure or ground state is in some doubt; see the notes after the results.", "values": {"filled_shells": {"Y 4d": {"electrons_per_atom": 1.9, "centre_eV": null, "lower_mark_eV": null, "upper_mark_eV": -1.7}, "Sc 3d": {"electrons_per_atom": 1.7, "centre_eV": -3.15, "lower_mark_eV": null, "upper_mark_eV": -1.6}, "In 5s": {"electrons_per_atom": 1.9, "centre_eV": -4.37, "lower_mark_eV": -6.6, "upper_mark_eV": -1.5}, "In 5p": {"electrons_per_atom": 1.1, "centre_eV": null, "lower_mark_eV": null, "upper_mark_eV": -2.9}, "Te 5s": {"electrons_per_atom": 1.7, "centre_eV": -11.96, "lower_mark_eV": -12.4, "upper_mark_eV": -10.5}, "Te 5p": {"electrons_per_atom": 4.6, "centre_eV": -3.51, "lower_mark_eV": -5.5, "upper_mark_eV": -2.1}}, "states_at_the_fermi_level_per_eV_per_atom": 0.07, "mean_states_per_eV_per_atom_in_ranges_from_the_fermi_level": {"−1.5 to 0 eV": 0.11, "−0.3 to 0 eV": 0.023, "0 to 0.3 eV": 0.33, "0 to 1.5 eV": 0.93}, "shares_at_the_fermi_level_percent": {"Sc 3d": 52, "Y 4d": 24, "Te 5p": 11, "In 5s": 3, "In 5p": 2, "Te 5s": 1, "the rest": 8}, "states_at_the_fermi_level_per_eV_per_atom_of_its_element": {"Y 4d": 0.13, "Sc 3d": 0.29, "In 5s": 0.01, "In 5p": 0.005, "Te 5s": 0.001, "Te 5p": 0.015}}, "structure": {"cell": {"a": 7.435, "b": 4.287, "c": 8.314, "beta": 107.25}, "sites": [["Y", "1a", 0, 0, 0], ["Sc", "1e", 0.5, 0.5, 0], ["In", "1f", 0, 0.5, 0.5], ["In", "1g", 0.5, 0, 0.5], ["Te", "2m", 0.2725, 0, 0.786], ["Te", "2n", 0.2504, 0.5, 0.2202]], "relaxed_in": "r²SCAN+rVV10", "starting_structure": "a calculated one from the Alexandria database"}, "ground_state": {"method": "r²SCAN+rVV10", "program": "our DFT code", "energy_above_hull_meV_per_atom": 27, "magnetic_order": "none"}, "notes_on_the_results": {"notes": ["Part of Y 4d lies far down, among the s bands, which pull its lower mark down to −10.3 eV, and can pull its centre too, which comes out at −3.87 eV, so neither is given as a value.", "Part of In 5p lies far down, among the s bands, which pull its lower mark down to −12.1 eV, and can pull its centre too, which comes out at −5.53 eV, so neither is given as a value.", "Part of Sc 3d lies far down, among the s bands, which pull its lower mark down to −7.6 eV, so that isn't given as a value.", "Within 1.5 eV of the Fermi level the density of states, per eV and atom and averaged over about 0.1 eV, is highest (1.34) at +0.85 eV. Within 1.5 eV of the Fermi level it is lowest (0.020) at −0.20 eV.", "The remaining notes are on the crystal's structure and ground state.", "The ground state's bands, in r²SCAN+rVV10, touch or overlap only slightly, and that functional can close a real gap."]}, "run_times": {"this_property": ["Our DFT code, r²SCAN+rVV10 single point with density of states (8 atoms, 200 k-points, 1,350-point k-mesh for the density of states): 38 s on 16 vCPUs (AMD EPYC)."]}}